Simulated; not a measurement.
{"formula": "CdSiP2", "space_group": "I-42d", "property": "the electronic and static permittivities, Born charges and optical vibrations at Γ", "method": {"name": "the dielectric response, starting from the crystal as relaxed in r²SCANh", "program": "our DFT code", "run_in": "r²SCANh", "by_quantity": ["birefringence: r²SCANh, of the electrons alone, at long wavelengths; in size", "refractive index: r²SCANh, of the electrons alone, at long wavelengths"], "in_general": "Perturbation theory gives the electronic permittivity and, except in most magnets, the Born charges. Where it can't take the ground state's functional, another stands in. Harmonic vibrations give the ions' part. Against measurements, r²SCAN's electronic permittivity was typically 5% off (HSE06's 2%), at worst 31% high or 66% low, and the top frequency 3%. Across 120 crystals, r²SCAN's static permittivity was typically 4% off below 20, and 21% above. Our DFT code gives the electrons' response and force constants. A repeat uses VASP. Our own scripts take slopes where runs give only forces or Berry phases, impose symmetry and sum rules, find the modes, and apply Gonze and Lee's formulas.", "caveats": ["Our DFT code calculated the response to a field and the vibrations at Γ by perturbation theory in r²SCANh, for the relaxed crystal. The force constants come from a coarser k-mesh than usual, and are corrected by the change that r²SCAN shows between the two. The field's k-mesh was a little too coarse. So the response is corrected by two thirds of the change that r²SCAN shows from that mesh to a converged one, since HSE06's electronic permittivity changed by about that share in our tests.", "Those differ slightly, which adds to the error of any difference between the runs, and can by itself fail a check."]}, "values": {"electronic_permittivity": 9.02, "static_permittivity": 11.5, "refractive_index": 3.003, "birefringence": 0.047, "lowest_optical_vibration_at_Γ_in_cm⁻¹": 71, "highest_vibration_at_Γ_without_the_longitudinal_shift_in_cm⁻¹": 486, "highest_vibration_at_Γ_with_the_longitudinal_shift_in_cm⁻¹": 513}, "structure": {"cell": {"a": 5.687, "c": 10.463}, "sites": [["Cd", "4a", 0, 0, 0], ["Si", "4b", 0, 0, 0.5], ["P", "8d", 0.2964, 0.25, 0.125]], "relaxed_in": "r²SCANh", "starting_structure": "a calculated one from the Open Quantum Materials Database"}, "notes_on_the_results": {"notes": ["Our DFT code calculated the response to a field and the vibrations at Γ by perturbation theory in r²SCANh, for the relaxed crystal. The force constants come from a coarser k-mesh than usual, and are corrected by the change that r²SCAN shows between the two. The field's k-mesh was a little too coarse. So the response is corrected by two thirds of the change that r²SCAN shows from that mesh to a converged one, since HSE06's electronic permittivity changed by about that share in our tests. Uncorrected, its mean is 8.90.", "Electronic permittivity ε∞, with the ions held: 9.11 in the plane of a and b and 8.83 along c, with a mean of 9.02. Well below the gap and above the vibrations, the mean gives a refractive index of 3.003, and the birefringence is 0.047, with the lower index for a field along c.", "Born charges in e, as means over directions: Cd +2.01 (principal values +1.68, +2.18 and +2.18), Si +2.34, P −2.17 (principal values −2.50, −2.16 and −1.87).", "Static permittivity, with the ions free and the cell held: 11.6 in the plane of a and b and 11.1 along c, with a mean of 11.5. Of the 2.45 that the ions add to the mean, 0.60 comes from the vibration at 486 cm⁻¹ (kinetic energy 53% Si and 47% P), 0.56 from that at 156 cm⁻¹ (36% Cd, 34% P and 30% Si) and 0.38 from that at 301 cm⁻¹ (85% P). The polar vibrations' mean frequency, weighted by what each adds and taken over inverse squares, is 235 cm⁻¹. That leaves out those under 112 cm⁻¹, which together add only 0.03.", "Optical vibrations at Γ, without the longitudinal shift, in cm⁻¹: 71* (×2), 89, 112*, 156* (×2), 254* (×2), 283* (×2), 300, 301*, 320, 327, 389, 449, 454* (×2), 486* (×2), 486*. Those marked * are infrared-active. The lowest one's kinetic energy is 83% Cd and 15% P, and the highest one's 55% P and 45% Si. With the field that a long polar wave brings, the highest frequency in any direction is 513 cm⁻¹, and that vibration's kinetic energy is 55% Si and 45% P."]}, "run_times": {"this_calculation": ["Our DFT code, r²SCANh DFPT Γ-point phonons with their ground state (8 atoms, 75 k-points): 6.4 min on 32 vCPUs (Intel Xeon).", "Our DFT code, r²SCAN DFPT Γ-point phonons with their ground state, 2 runs (8 atoms): 12 s (75 k-points) and 13 s (5×5×5 k-mesh) on 16 vCPUs (AMD EPYC).", "Our DFT code, r²SCANh single point (8 atoms, 3×3×3 k-mesh): 8 s on 16 vCPUs (AMD EPYC).", "Our DFT code, r²SCANh DFPT permittivity and Born charges with their ground state (8 atoms, 3×3×3 k-mesh): 70 s on 16 vCPUs (AMD EPYC).", "Our DFT code, r²SCANh DFPT permittivity and Born charges with their ground state (8 atoms, 5×5×5 k-mesh): 3.6 min on 32 vCPUs (Intel Xeon).", "Our DFT code, r²SCAN DFPT permittivity and Born charges with their ground state (8 atoms, 3×3×3 k-mesh): 46 s on 4 vCPUs (Intel Xeon).", "Our DFT code, r²SCAN DFPT permittivity and Born charges with their ground state (8 atoms, 5×5×5 k-mesh): 32 s on 16 vCPUs (AMD EPYC).", "Our DFT code, r²SCAN DFPT permittivity and Born charges with their ground state (8 atoms, 5×5×5 k-mesh, 5×5×5 k-mesh for the density and further k-points of its own for the field's response): 9 s on 16 vCPUs (AMD EPYC).", "Together these used 6.0 vCPU-hours."]}}